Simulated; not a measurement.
{"formula": "CuBC4N4", "space_group": "P-43m", "property": "Pockels effect", "method": {"name": "r²SCAN perturbation theory for χ⁽²⁾, the Raman tensors, the Born charges and the vibrations at Γ, in a clamped cell at 0 K and at low optical frequency", "program": "The DFT code, with our own scripts for combining those by Veithen, Gonze and Ghosez's formula", "known_error": "In our tests on ten bulk crystals with gaps over 1.5 eV in r²SCAN, a main entry was typically 16% from the measured one and 0.6 to 1.3 times it, but three or four times off against films of AlN and GaN, and other entries were rougher."}, "notes": ["r is in Voigt's notation, with x, y and z along a, b and c. Symmetry gives the entries that aren't listed, and all change sign in the inverted crystal.", "Each largest value is over all polarisations of the light and directions of the field. The field's sense, which isn't given, is the one that makes r positive, and its parts' signs follow that.", "A field E changes the refractive index n by −n³rE/2.", "A direction in square brackets is a lattice vector's.", "The remaining notes are on the crystal's structure and ground state.", "The gap in r²SCAN is typically 20 to 30% too narrow, by our tests."], "structure": {"cell": {"a": 5.385}, "sites": [["Cu", "1a", 0, 0, 0], ["B", "1b", 0.5, 0.5, 0.5], ["C", "4e", 0.3303, 0.3303, 0.3303], ["N", "4e", 0.2067, 0.2067, 0.2067]], "relaxed_in": "r²SCAN", "starting_structure": "a measured one from the Crystallography Open Database"}, "values": {"largest_r_pm_per_V": 9.98, "largest_n3r_pm_per_V": 55.0, "largest_n3r_over_the_permittivity_along_the_field_pm_per_V": 16.7, "of_the_largest_r": {"light_polarised": "along [111]", "field": "along [111]", "electrons_part_pm_per_V": 9.62, "ions_part_pm_per_V": 0.36, "clamped_permittivity_along_the_field": 3.3, "vibrations_that_give_most": [{"frequency_cm-1": 179, "part_pm_per_V": -0.53, "kinetic_energy": "58% on Cu, 31% on N and 11% on C"}, {"frequency_cm-1": 309, "part_pm_per_V": 0.51, "kinetic_energy": "58% on N, 23% on C and 13% on B"}, {"frequency_cm-1": 2286, "part_pm_per_V": 0.32, "kinetic_energy": "58% on C and 42% on N"}]}, "r_pm_per_V": {"r41": 8.65}, "electrons_parts_pm_per_V": {"r41": 8.33}, "ions_parts_pm_per_V": {"r41": 0.31}, "refractive_index": 1.767}, "ground_state": {"method": "r²SCAN", "program": "dft", "energy_above_hull_meV_per_atom": 492, "magnetic_order": "none"}, "notes_on_the_results": {"notes": ["The electrons' response keeps r²SCAN's own gap, which is about 3.6 eV on its k-mesh, though a mesh can miss the band edges. The cell is clamped, as above its acoustic resonances, so the part that a piezoelectric strain adds is left out.", "The product n³r is largest for about the same light and field as r.", "The ratio of n³r to the clamped permittivity along the field is largest for about the same light and field as r.", "The CN groups are held in one orientation here. In a real crystal such groups often turn or are disordered, which can average their share of the effect away. Copper's filled 3d levels lie too high in r²SCAN, which often makes the gap far too narrow, so the electrons' response may be several times too large."]}, "run_times": {"this_property": ["r²SCAN DFPT Raman tensors and χ⁽²⁾ with their ground state (10 atoms, 3×3×3 k-mesh, 4×4×4 k-mesh for the density and further k-points of its own for the field's response): 14 s on 16 vCPUs (AMD EPYC).", "r²SCAN DFPT Γ-point phonons, permittivity and Born charges with their ground state (10 atoms, 54 k-points, further k-points of its own for the field's response): 51 s on 4 vCPUs (AMD EPYC).", "Together these used 7.1 vCPU-minutes."]}}